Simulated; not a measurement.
{"formula": "Ra2RhNbO6", "space_group": "Fm-3m", "property": "spin–orbit splittings at the band edges", "method": {"name": "r²SCAN with spin–orbit coupling", "program": "dft", "known_error": "In our tests on 11 semiconductors with no atom heavier than tellurium, r²SCAN's split-off energies were typically 5% under the measured ones (in Carrier and Wei, arXiv:cond-mat/0403409), while its gaps are usually too narrow, and its spin splittings have had only one test against measurement (Sakano et al., arXiv:1205.3005)."}, "notes": ["The bands, and so the gap, were made self-consistent with spin–orbit coupling, with no atom moved.", "The crystal has an inversion, which with time reversal keeps every level twofold, so no band's spins are split.", "The remaining notes are on the crystal's structure and ground state.", "Nearly all the compounds of Ra from which the hull is built are copies of like elements' compounds, so a missing competing phase is likelier than usual.", "In our tests on compounds of Rh, Ir, Pd, Pt or Au with oxygen or a halogen, the gap in r²SCAN was typically 30 to 50% narrower than HSE06's, which may itself be too wide."], "values": {"r²SCAN_gap_without_the_coupling_eV": 1.23, "r²SCAN_gap_with_the_coupling_eV": 1.17, "valence_top_at": "X", "conduction_bottom_at": "Γ", "valence_spin_splitting_meV": 0, "valence_spin_splitting_coefficient_α_eV_Å": 0, "conduction_spin_splitting_meV": 0, "conduction_spin_splitting_coefficient_α_eV_Å": 0}, "structure": {"cell": {"a": 8.201}, "sites": [["Ra", "8c", 0.25, 0.25, 0.25], ["Rh", "4a", 0, 0, 0], ["Nb", "4b", 0.5, 0.5, 0.5], ["O", "24e", 0.2552, 0, 0]], "relaxed_in": "r²SCAN", "starting_structure": "a guess, made by putting other elements into another crystal's structure, with its cell estimated from like compounds, by learned potentials and a fit to DFT's volumes"}, "ground_state": {"method": "r²SCAN", "program": "dft", "energy_above_hull_meV_per_atom": 0, "magnetic_order": "none"}, "notes_on_the_results": {"notes": ["Without the coupling, neither edge is a threefold level that lies clear of the other bands, so no split-off energy is given."]}, "run_times": {"this_property": ["r²SCAN+SOC single point with band energies (10 atoms, 4×4×4 k-mesh, with a search for the band edges over many further k-points): 45 s on 16 vCPUs (Intel Xeon)."]}}